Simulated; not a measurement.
{"material": "amorphous Sb₅₈Ga₆Te₃₀S₆", "family": "infrared chalcogenide glasses", "design": {"base": "Sb", "second": "S", "second_percent": 6, "third": "Te", "third_percent": 30, "fourth": "Ga", "fourth_percent": 6}, "nominal_atomic_percent": {"Ga": 6.0, "S": 6.0, "Sb": 58.0, "Te": 30.0}, "method": "One cell of this glass, which learned potentials quenched from the melt and DFT then relaxed. One cell's values scatter about the glass's. The melts were cooled under a load, which was chosen to bring six trial glasses near their measured densities. So fast a quench leaves more disorder than a real glass has, and the composition may really crystallise or unmix. VASP then calculated the cells in r²SCAN+rVV10 at one k-point, without spin. A cell counts as relaxed if no force is over 0.15 eV/Å. A learned potential proposes how the ions follow a strain or a field, and directions in which it slides are pinned. That can leave one cell's modulus a fifth too high. The moduli are Voigt's averages, an upper bound. Neighbours are counted within 0.4 Å of the sum of their covalent radii but not across four-membered rings, and their means are over the atoms. The mean bond length averages each kind of bond's median. The formation energy is from the elements' crystals and molecules, whose runs had their own cutoff and k-meshes, with no correction. The electrons' responses are plain r²SCAN's. The spectrum is of independent electrons on a finer mesh, with the empty bands raised by HSE06's shift. Tauc's line is fitted where α is 100,000 to 400,000 per cm. The index is at 1550 nm, from that spectrum alone. The index leaves out the defects' absorption, below the Tauc gap or under 0.25 eV in r²SCAN. A nearly gapless cell's index can be a fifth from the others'.", "check_against_measurements": {"summary": "Against measurements on chalcogenide films and glasses, this method's mean error, and its root-mean-square error in a change, were: density 3% low and 4% (32 cases, and 1 with no value); Young's modulus 14% low and 20% (32 cases); index 7% high and 11% (18 cases); dielectric constant κ 4% high and 24% (8 cases, and 2 with no value); Tauc gap 22% low and 29% (27 cases). Over amorphous materials of all sorts, they were 1% high and 2% for 50 bond lengths, and 1% high and 13% for 53 coordination numbers. Between like materials the Tauc gap did no better than predicting no change. There were too few cases to judge dielectric constant κ. No formation energy or thermal conductivity was compared.", "properties": {"density": {"bar": "met", "least_change_taken_as_resolved": "10%"}, "Young's modulus": {"bar": "missed, with an error in a change of 20%, against a bar of 13% and 44% for predicting no change", "least_change_taken_as_resolved": "22%"}, "refractive index": {"bar": "missed, with an error in a change of 11%, against a bar of 3.5% and 22% for predicting no change", "least_change_taken_as_resolved": "13%"}, "mean bond length": {"bar": "missed, with an error in a change of 2.7% among films, against a bar of 2% and 22% for predicting no change", "least_change_taken_as_resolved": "4%"}, "mean coordination number": {"bar": "missed, with an error in a change of 13% (15% among films), against a bar of 10% and 69% for predicting no change", "least_change_taken_as_resolved": "17%"}}, "failed": {"Tauc gap, between like materials": "an error in a change of 29%, against a bar of 9% and 24% for predicting no change"}}, "atoms_in_the_cell": {"Ga": 6, "S": 6, "Sb": 58, "Te": 30}, "density_g_per_cm3": 5.875, "youngs_modulus_gpa": 33.168, "mean_coordination": 2.96, "mean_bond_length_angstrom": 2.84, "formation_energy_ev_per_atom": -0.024, "refractive_index": 5.492, "bulk_modulus_gpa": 22.428, "shear_modulus_gpa": 13.23, "hse06_gap_between_levels_at_gamma_ev": 0.684, "failures": ["It gave no response to a field. Its gap in r²SCAN is under 0.25 eV, which is too narrow for a finite field."], "structure_from_the_learned_potential": {"cubic_cell_side_angstrom": 14.658, "positions_angstrom": {"Ga": [[13.199, 2.244, 6.837], [13.158, 1.857, 10.48], [10.794, 6.543, 14.068], [3.89, 14.077, 10.277], [11.618, 9.427, 11.265], [1.607, 1.483, 8.624]], "S": [[12.01, 2.687, 8.72], [3.489, 0.283, 8.177], [13.226, 10.197, 9.853], [0.846, 2.457, 6.659], [14.619, 0.331, 9.682], [12.385, 3.86, 5.461]], "Sb": [[7.284, 6.227, 11.656], [13.813, 2.465, 2.979], [8.112, 9.863, 2.8], [3.794, 6.321, 2.679], [3.824, 1.131, 1.587], [3.84, 6.839, 10.201], [3.29, 1.443, 12.023], [5.193, 12.76, 3.334], [11.278, 0.843, 3.519], [7.102, 11.422, 5.071], [14.052, 11.668, 1.707], [5.952, 7.529, 13.893], [11.376, 10.082, 0.47], [2.729, 11.38, 3.774], [10.057, 11.957, 2.22], [12.275, 9.116, 7.864], [3.987, 8.895, 12.194], [6.336, 13.344, 11.145], [8.337, 4.145, 9.077], [1.694, 13.47, 2.086], [10.257, 10.923, 6.779], [6.059, 8.246, 8.177], [13.883, 6.204, 10.647], [14.208, 1.227, 0.388], [7.355, 1.24, 3.574], [9.554, 3.178, 3.743], [6.482, 7.226, 3.333], [0.936, 0.761, 4.596], [12.375, 6.055, 6.787], [6.052, 11.078, 1.139], [6.374, 4.918, 5.109], [2.19, 2.951, 0.076], [5.657, 2.865, 9.38], [5.58, 14.569, 13.735], [9.121, 2.536, 6.806], [2.552, 13.043, 6.235], [4.229, 5.193, 0.0], [2.825, 7.377, 5.72], [1.341, 4.396, 2.519], [11.932, 2.812, 14.006], [8.662, 14.469, 7.752], [12.025, 11.21, 4.287], [14.639, 6.147, 0.652], [1.818, 8.1, 8.43], [7.827, 10.326, 9.116], [5.17, 9.355, 5.693], [0.158, 8.397, 2.486], [7.284, 2.274, 13.543], [11.279, 5.349, 9.401], [3.719, 10.835, 7.762], [1.177, 14.139, 12.44], [12.834, 12.925, 12.544], [12.32, 13.662, 0.635], [5.521, 3.984, 12.017], [7.877, 6.252, 7.137], [2.74, 12.471, 14.209], [6.118, 3.372, 1.317], [0.07, 12.561, 7.675]], "Te": [[3.465, 2.217, 4.147], [7.735, 13.241, 0.445], [6.142, 12.479, 8.043], [2.027, 6.597, 12.399], [9.928, 7.195, 5.461], [12.033, 5.24, 1.401], [6.606, 10.368, 11.755], [11.814, 8.586, 3.215], [9.55, 4.746, 12.675], [0.231, 6.57, 4.667], [6.421, 1.774, 6.242], [4.052, 5.029, 6.712], [8.016, 5.532, 1.633], [2.981, 8.672, 1.476], [13.005, 14.357, 5.948], [9.775, 1.641, 1.156], [2.375, 3.412, 10.139], [0.556, 10.629, 13.952], [2.181, 12.081, 10.629], [12.817, 7.863, 13.015], [14.511, 10.128, 6.186], [9.112, 8.44, 0.017], [9.968, 7.988, 9.818], [10.391, 11.363, 12.547], [9.094, 13.821, 4.762], [10.884, 12.925, 8.692], [14.132, 3.742, 12.09], [7.821, 1.184, 10.343], [0.595, 5.466, 8.138], [11.305, 0.633, 11.898]]}}, "structure_relaxed_by_dft": {"cubic_cell_side_angstrom": 14.814, "positions_angstrom": {"Ga": [[13.268, 2.567, 6.879], [13.372, 2.075, 10.632], [10.791, 6.688, 14.246], [3.872, 14.012, 10.205], [11.547, 9.591, 11.513], [1.555, 1.593, 8.567]], "S": [[12.166, 2.97, 8.879], [3.286, 0.14, 7.994], [13.202, 10.37, 10.117], [0.803, 2.649, 6.611], [14.693, 0.502, 9.644], [12.407, 4.087, 5.468]], "Sb": [[7.365, 6.035, 11.768], [13.925, 2.477, 2.955], [8.305, 9.904, 3.042], [3.397, 6.927, 2.366], [3.736, 1.108, 1.557], [4.148, 6.987, 10.357], [3.379, 1.291, 11.993], [5.38, 12.882, 3.304], [11.473, 0.559, 3.762], [7.132, 11.54, 5.179], [14.153, 11.624, 1.412], [6.262, 7.429, 14.068], [11.544, 10.175, 0.603], [2.941, 11.339, 3.455], [10.238, 11.987, 2.451], [12.366, 9.205, 8.124], [4.39, 9.064, 12.334], [6.38, 13.516, 11.251], [8.416, 3.789, 9.25], [1.725, 13.553, 1.849], [10.513, 11.037, 6.705], [6.061, 8.297, 8.111], [13.846, 6.302, 10.633], [14.456, 1.195, 0.391], [7.438, 1.276, 3.347], [9.804, 2.951, 3.628], [6.202, 7.373, 3.203], [0.813, 0.878, 4.746], [12.37, 6.251, 6.798], [6.452, 11.244, 1.146], [6.302, 5.095, 4.986], [2.138, 3.019, 14.804], [5.915, 2.342, 9.729], [5.775, 14.538, 13.953], [9.189, 2.373, 6.822], [2.304, 13.124, 6.519], [4.058, 5.423, 14.688], [2.757, 7.474, 5.949], [1.316, 4.392, 2.451], [12.184, 2.94, 14.243], [8.705, 14.507, 7.831], [12.388, 11.359, 4.369], [14.658, 6.303, 0.823], [1.855, 8.026, 8.758], [7.861, 10.434, 8.97], [5.182, 9.44, 5.602], [0.232, 8.311, 2.93], [7.281, 2.222, 13.946], [11.318, 5.39, 9.426], [3.637, 10.84, 7.752], [1.143, 14.412, 12.448], [13.077, 13.053, 12.567], [12.535, 13.799, 0.496], [5.57, 3.82, 12.252], [7.807, 6.189, 7.181], [2.682, 12.58, 14.102], [6.061, 3.27, 1.622], [0.03, 12.574, 8.251]], "Te": [[3.371, 2.13, 4.144], [8.089, 13.524, 0.55], [5.82, 12.562, 8.142], [2.364, 6.823, 12.79], [9.873, 7.303, 5.693], [12.021, 5.445, 1.488], [6.96, 10.732, 11.729], [12.232, 8.676, 3.417], [9.715, 4.789, 12.825], [0.362, 6.329, 4.915], [6.527, 1.782, 6.054], [4.049, 5.089, 6.714], [7.836, 5.552, 1.568], [3.559, 9.571, 1.255], [12.867, 0.075, 6.274], [10.108, 1.653, 1.047], [2.643, 3.332, 10.118], [0.448, 10.795, 13.724], [1.967, 12.1, 10.486], [12.813, 7.943, 13.113], [14.809, 10.173, 6.674], [9.085, 8.603, 0.004], [9.869, 8.268, 9.982], [10.586, 11.607, 12.938], [9.291, 13.74, 5.014], [10.856, 12.904, 8.838], [14.39, 3.964, 12.142], [8.459, 1.229, 10.614], [0.591, 5.478, 8.366], [11.636, 0.805, 12.153]]}}, "run_times": ["melt and quench on a learned NEP in LAMMPS, and an anneal on PET-MAD-S 1.6, 6 runs (100 atoms): 898 to 1,168 s each on 4 vCPUs (AMD EPYC).", "r²SCAN+rVV10 relaxation in VASP, 6 runs (100 atoms): 703 to 1,466 s each on 16 vCPUs (AMD EPYC, Intel Xeon).", "a step, with no result, 4 runs: 116 to 14,931 s each on 16 vCPUs (AMD EPYC).", "r²SCAN+rVV10 elastic constants in VASP, 6 runs (100 atoms): 1,025 to 2,136 s each on 16 vCPUs (AMD EPYC).", "HSE06 levels in VASP, 4 runs (100 atoms): 193 to 251 s each on 16 vCPUs (AMD EPYC, Intel Xeon).", "r²SCAN optical spectrum in VASP, 4 runs (100 atoms): 513 to 861 s each on 16 vCPUs (AMD EPYC)."]}